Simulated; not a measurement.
{"formula": "Mg4NiIn", "space_group": "C2/c", "property": "Bader charges", "method": {"name": "r²SCAN, with Bader's analysis of the density", "program": "our DFT code", "known_error": "In our tests on over 100 crystals, our DFT code's and VASP's mean charges of an element differed by 0.01 e in the median, and by about 0.3 e at most, in perchlorates, where our DFT code's match a calculation with all the electrons."}, "notes": ["A Bader charge is not an oxidation state: in a salt it's usually smaller, and in an alloy it also counts how the atoms share the space.", "Our own script averages the atoms' charges, and gives any maximum of the density on a bond between two like atoms of a non-metal or metalloid to those atoms.", "Electrons between the atoms, as in an electride, count as an atom's unless the density has a maximum there."], "caution": "The crystal's structure or ground state is in some doubt; see the notes after the results.", "values": {"mean_charges_e": {"Mg": 1.4, "Ni": -2.95, "In": -2.65}, "mean_basin_volumes_Å3": {"Mg": 8.6, "Ni": 35.9, "In": 51.8}}, "structure": {"cell": {"a": 8.023, "b": 12.422, "c": 5.194, "beta": 109.35}, "sites": [["Mg", "8f", 0.1095, 0.1677, 0.0582], ["Mg", "8f", 0.221, 0.4234, 0.3556], ["Ni", "4e", 0, 0.0022, 0.25], ["In", "4e", 0, 0.6293, 0.25]], "relaxed_in": "r²SCAN", "starting_structure": "a calculated one from the Alexandria database"}, "ground_state": {"method": "r²SCAN", "program": "our DFT code", "energy_above_hull_meV_per_atom": 14, "magnetic_order": "none"}, "notes_on_the_results": {"notes": ["The remaining notes are on the crystal's structure and ground state.", "The crystal lies 14 meV per atom above another structure of this formula, one from Alexandria in space group Immm."]}, "run_times": {"this_property": ["Our DFT code, r²SCAN single point with Bader charges (12 atoms, 384 k-points): 12 s on 16 vCPUs (AMD EPYC)."]}}